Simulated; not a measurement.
{"subject": "A step of wet etching: the Ge–Sn bond of GeH₂(OH)–SnH₃, attacked in water by HF, with 3 further water molecules", "context": "The cluster is a free molecule that stands for one site of GeSn, with no lattice to hold it. The etchant is met in dilute HF. Clusters and etchants are crossed systematically, so this needn't be a workable etch, and one step's rate isn't a film's etch rate.", "cluster_smiles": "[OH][GeH2:1][SnH3:2]", "etchant_smiles": "[FH:3]", "numbered_atoms": "1 is the centre, 2 leaves it, and 3 or an atom like it attacks. Protons on N, O, S and halogens are free to move, so the names are of the starting forms.", "total_charge": 0, "method": {"search": "A learned potential (OrbMol-v2), with a correction for the solvent that we fitted to DFT, searched at random for the complexes, intermediates and saddles, with protons passing directly or by way of the other molecules. It kept only paths on which the named etchant breaks the named bond, though a water may bind the centre too, and which leave the cluster's other bonds whole. So an attack by another of the molecules, on another bond or on a capping group may be faster. Most of that search ran on a quicker network that we taught to copy the potential, which then refined the lowest. All structures are closed shells, so no path by way of radicals, or of the solid's own electrons and holes, was searched.", "structures_and_vibrations": "B3LYP-D4 in PySCF, in a C-PCM continuum of water with SMD's radii (but at least 2 Å for metals), then converged the lowest candidates, followed each saddle downhill to both its ends by relaxations in short steps, and gave the vibrations, by differences of its forces. Its basis is def2-SVP on H to F, and def2-TZVP on heavier atoms without the main groups' f functions, with diffuse functions on N, chalcogens and halogens. Every structure, vibration and energy here is from DFT or beyond. ", "energies": "Final energies are single points by PySCF, in the def2-TZVPD basis with density fitting, in SMD's continuum of water at 25 °C, with SMD18's radii for Br and I and at least 2 Å for each metal. Elements past Kr have def2's scalar-relativistic core potentials, and there is no other relativity, no spin–orbit coupling and no counterpoise correction. The second continuum is C-PCM, with 1.2 times the van der Waals radii (1.32 Å for H, and at least 2.4 Å for metals) and no surface tensions. The values in a vacuum are on the same structures. There most ions with two or more negative charges don't bind their last electrons, which only the basis holds in. CCSD(T) is a composite estimate of its basis limit in a vacuum, with ωB97M-V's solvation energy added: Hartree–Fock in quadruple zeta, MP2's correlation extrapolated from triple and quadruple zeta (both by PySCF), and Psi4's DLPNO-CCSD(T) less its local MP2 in triple zeta, with its normal cut-offs, but for a tight one on pairs and looser ones on triples. The bases are jun-cc-pV(n+d)Z for H, B to F and Al to Cl, cc-pwCVnZ for the d block, and aug-cc-pwCVnZ less its highest diffuse shell for the heavier p block, with core potentials from Cu on. The d block's outer cores and the heavier p block's d shells are correlated, and other cores are frozen. On 14 small reactions of ours, the local approximation was 0.014 eV (0.6% of their mean size) from canonical CCSD(T) on average, and at most 0.04 eV (3%), and bound every complex a little too weakly.", "charges_and_bond_orders": "Charges, Wiberg's bond orders (both in intrinsic atomic orbitals) and frontier levels are ωB97M-V's in SMD. Atoms are numbered by their lines in that point's own structure, and angles are in degrees.", "free_energies": "A free energy adds to each method's energy the zero-point and thermal terms of a rigid rotor and harmonic oscillator, with Grimme's free-rotor entropy for soft modes, at 1 mol/L. Each state is the lowest arrangement that was found for it, with no symmetry number or entropy of conformers, so values are for one bond. Changes of conformer and of hydrogen bonds, the moves of protons away from an intermediate's centre or within the reactants' and products' complexes, and a metal's uptake of water are all taken to be fast.", "barriers_and_rates": "The barrier is the largest rise in free energy along the path, from the separate reactants, their complex, or any intermediate that is reached before that rise's top. B3LYP-D4, with estimated thermal terms, judges which minima off the path are so reached. But where such a minimum seemed deep enough to raise the barrier, and its way in lay within about 30 kJ/mol of that top, ωB97M-V at 25 °C settles it for all methods. Every method's barrier is along the path that is lowest by ωB97M-V, which needn't be its own lowest. Rates are Eyring's, with no tunnelling or recrossing. The continuum is that of pure water at 25 °C at every temperature, which is a rough stand-in for a hot or concentrated bath, and its own entropy is counted in the energy. Bringing molecules together costs a gas's entropy here, so a barrier from the separate reactants probably grows too fast with temperature, by roughly 15 kJ/mol in 100 K, and these rates give no reliable activation energy."}, "known_errors": "These calculations missed their check against measurements, in every method. On 31 measured rates of molecules in water, ωB97M-V's barriers are 13 kJ/mol (17%) off on average, which is over a hundredfold in rate. It orders 49 of 53 clearly different pairs of molecules' rates rightly, but its differences are about as far off as the measured ones are large. Against 19 etch rates of Si, Ge and their compounds, each taken as one site's barrier, it's 27 kJ/mol (30%) off, and orders only 16 of 21 clear pairs rightly, so it doesn't predict selectivities. Its 22 activation energies are 30 kJ/mol (51%) too low on average. No molecule tested an oxidation, fluoride's attack on Si, or any bond of Si or Ge but Si–O, and nothing tested HfO₂, ZrO₂, a low-k film or any III–V compound but AlN. In our own tests, three new searches in place of the one, with an earlier and less thorough way of following them up, moved 102 barriers by 4 kJ/mol (6%) on average, 13 of them by over 10, and by at most 26. Converging and vibrating the structures again in a triple-zeta basis on every atom moved 21 smaller cases' barriers by 1.2 kJ/mol (1.4%) on average, and by at most 4. The forces leave out the grid's response. Adding it, on a finer grid, moved 34 structures' free energies by 0.3 kJ/mol on average (0.4% of a typical barrier), and by at most 3.", "separate_reactants": {"about": "The zero of every level is the cluster alone at 1 mol/L, and the etchant together with its waters at 1 mol/L, each in the continuum.", "cluster": {"centre": "Ge2", "centre's_charge": 0.6, "centre's_neighbours": [{"atoms": "Ge2–Sn3", "group": "SnH₃, which leaves", "length_ang": 2.619, "bond_order": 0.94, "charge": 0.57}, {"atoms": "Ge2–O1", "group": "OH", "length_ang": 1.839, "bond_order": 0.73, "charge": -0.9, "hydrogen_bonds_accepted": 0, "angle_from_the_leaving_atom": 110}, {"atoms": "Ge2–H5", "group": "H", "length_ang": 1.547, "bond_order": 0.93, "charge": -0.11, "angle_from_the_leaving_atom": 113}, {"atoms": "Ge2–H6", "group": "H", "length_ang": 1.54, "bond_order": 0.95, "charge": -0.1, "angle_from_the_leaving_atom": 115}], "highest_filled_eV": -9.3, "lowest_empty_eV": 0.994}, "etchant_with_its_waters": {"molecules": "HF + 3 H₂O", "highest_filled_eV": -11.694}}, "mechanism": "associative: the centre takes a new group, and the bond breaks afterwards", "lowest_path_found": [{"point": "the reactants' complex", "molecules": "GeSnH₆O + HF + 3 H₂O", "free_energy_at_25_C_kJ_per_mol": {"ωB97M-V": 16.9, "PBE0-D3(BJ)": 11.2, "r²SCAN-D4": 13.0, "LC-ωPBE-D3(BJ)": 14.9, "ωB97M-V in C-PCM": 22.4}, "energy_without_thermal_terms_by_ωB97M-V_kJ_per_mol": -34.1, "centre": "Ge2", "centre's_charge": 0.59, "centre's_neighbours": [{"atoms": "Ge2–Sn3", "group": "SnH₃, which leaves", "length_ang": 2.62, "bond_order": 0.94, "charge": 0.57}, {"atoms": "Ge2–O1", "group": "OH", "length_ang": 1.86, "bond_order": 0.68, "charge": -0.79, "hydrogen_bonds_accepted": 1, "angle_from_the_leaving_atom": 110}, {"atoms": "Ge2–H9", "group": "H", "length_ang": 1.539, "bond_order": 0.96, "charge": -0.08, "angle_from_the_leaving_atom": 115}, {"atoms": "Ge2–H10", "group": "H", "length_ang": 1.542, "bond_order": 0.95, "charge": -0.09, "angle_from_the_leaving_atom": 114}], "imaginary_modes_counted_as_real_per_cm": ["6i"]}, {"point": "saddle 1", "what": "Between the two ends of its descents, Ge2–F4 forms, H16 moves from O5 to O1, H17 moves from F4 to O6, H18 moves from O6 to O7 and H19 moves from O7 to O5.", "unstable_mode_per_cm": "368i", "that_mode_mostly_changes": ["O5–H19", "O7–H19"], "free_energy_at_25_C_kJ_per_mol": {"ωB97M-V": 65.2, "PBE0-D3(BJ)": 62.9, "r²SCAN-D4": 53.3, "LC-ωPBE-D3(BJ)": 63.2, "ωB97M-V in C-PCM": 72.8}, "energy_without_thermal_terms_by_ωB97M-V_kJ_per_mol": 11.9, "centre": "Ge2", "centre's_charge": 0.61, "centre's_neighbours": [{"atoms": "Ge2–Sn3", "group": "SnH₃, which leaves", "length_ang": 2.611, "bond_order": 0.94, "charge": 0.52}, {"atoms": "Ge2–O1", "group": "OH", "length_ang": 1.973, "bond_order": 0.51, "charge": -0.88, "hydrogen_bonds_accepted": 1, "angle_from_the_leaving_atom": 98}, {"atoms": "Ge2–F4", "group": "F", "length_ang": 2.171, "bond_order": 0.26, "charge": -0.7, "hydrogen_bonds_accepted": 1, "angle_from_the_leaving_atom": 83}, {"atoms": "Ge2–H9", "group": "H", "length_ang": 1.534, "bond_order": 0.93, "charge": -0.11, "angle_from_the_leaving_atom": 125}, {"atoms": "Ge2–H10", "group": "H", "length_ang": 1.54, "bond_order": 0.94, "charge": -0.1, "angle_from_the_leaving_atom": 118}], "other_changing_bonds": [{"atoms": "O1–H16", "length_ang": 1.529, "bond_order": 0.2}, {"atoms": "O5–H16", "length_ang": 1.034, "bond_order": 0.64}, {"atoms": "O5–H19", "length_ang": 1.293, "bond_order": 0.35}, {"atoms": "O6–H18", "length_ang": 1.541, "bond_order": 0.19}, {"atoms": "O7–H18", "length_ang": 1.032, "bond_order": 0.64}, {"atoms": "O7–H19", "length_ang": 1.141, "bond_order": 0.49}]}, {"point": "intermediate 1", "what": "an adduct", "molecules": "GeSnH₇OF + 3 H₂O", "free_energy_at_25_C_kJ_per_mol": {"ωB97M-V": 7.2, "PBE0-D3(BJ)": 16.0, "r²SCAN-D4": 12.6, "LC-ωPBE-D3(BJ)": 12.1, "ωB97M-V in C-PCM": 6.9}, "energy_without_thermal_terms_by_ωB97M-V_kJ_per_mol": -49.0, "centre": "Ge2", "centre's_charge": 0.6, "centre's_neighbours": [{"atoms": "Ge2–Sn3", "group": "SnH₃, which leaves", "length_ang": 2.614, "bond_order": 0.94, "charge": 0.56}, {"atoms": "Ge2–O1", "group": "OH₂", "length_ang": 2.451, "bond_order": 0.2, "charge": -0.76, "hydrogen_bonds_accepted": 0, "angle_from_the_leaving_atom": 87}, {"atoms": "Ge2–F4", "group": "F", "length_ang": 1.905, "bond_order": 0.46, "charge": -0.63, "hydrogen_bonds_accepted": 1, "angle_from_the_leaving_atom": 98}, {"atoms": "Ge2–H9", "group": "H", "length_ang": 1.533, "bond_order": 0.94, "charge": -0.1, "angle_from_the_leaving_atom": 122}, {"atoms": "Ge2–H10", "group": "H", "length_ang": 1.536, "bond_order": 0.94, "charge": -0.09, "angle_from_the_leaving_atom": 119}]}, {"point": "saddle 2", "what": "Between the two ends of its descents, Ge2–Sn3 breaks and H8 moves from O1 to O6.", "unstable_mode_per_cm": "515i", "that_mode_mostly_changes": ["O6–H8", "O1–H8"], "free_energy_at_25_C_kJ_per_mol": {"ωB97M-V": 108.4, "PBE0-D3(BJ)": 102.1, "r²SCAN-D4": 95.6, "LC-ωPBE-D3(BJ)": 122.0, "ωB97M-V in C-PCM": 113.0}, "energy_without_thermal_terms_by_ωB97M-V_kJ_per_mol": 66.2, "centre": "Ge2", "centre's_charge": 1.21, "centre's_neighbours": [{"atoms": "Ge2–Sn3", "group": "SnH₃, which leaves", "length_ang": 3.637, "bond_order": 0.14, "charge": -0.12}, {"atoms": "Ge2–O1", "group": "OH₂", "length_ang": 1.83, "bond_order": 0.68, "charge": -0.75, "hydrogen_bonds_accepted": 0, "angle_from_the_leaving_atom": 80}, {"atoms": "Ge2–F4", "group": "F", "length_ang": 1.804, "bond_order": 0.58, "charge": -0.61, "hydrogen_bonds_accepted": 0, "angle_from_the_leaving_atom": 177}, {"atoms": "Ge2–H9", "group": "H", "length_ang": 1.518, "bond_order": 0.93, "charge": -0.07, "angle_from_the_leaving_atom": 75}, {"atoms": "Ge2–H10", "group": "H", "length_ang": 1.517, "bond_order": 0.93, "charge": -0.07, "angle_from_the_leaving_atom": 79}], "other_changing_bonds": [{"atoms": "O1–H8", "length_ang": 1.188, "bond_order": 0.43}, {"atoms": "O6–H8", "length_ang": 1.223, "bond_order": 0.4}]}, {"point": "intermediate 2", "what": "an intermediate with the bond broken and a new group on the centre", "molecules": "GeH₃OF + SnH₃⁻ + H₃O⁺ + 2 H₂O", "free_energy_at_25_C_kJ_per_mol": {"ωB97M-V": 105.9, "PBE0-D3(BJ)": 96.9, "r²SCAN-D4": 86.0, "LC-ωPBE-D3(BJ)": 125.3, "ωB97M-V in C-PCM": 115.1}, "energy_without_thermal_terms_by_ωB97M-V_kJ_per_mol": 49.7, "centre": "Ge2", "centre's_charge": 1.25, "centre's_neighbours": [{"atoms": "Ge2–Sn3", "group": "SnH₃, which leaves", "length_ang": 5.121, "bond_order": 0, "charge": -0.05}, {"atoms": "Ge2–O1", "group": "OH", "length_ang": 1.79, "bond_order": 0.79, "charge": -0.83, "hydrogen_bonds_accepted": 1, "angle_from_the_leaving_atom": 49}, {"atoms": "Ge2–F4", "group": "F", "length_ang": 1.811, "bond_order": 0.57, "charge": -0.58, "hydrogen_bonds_accepted": 1, "angle_from_the_leaving_atom": 87}, {"atoms": "Ge2–H9", "group": "H", "length_ang": 1.522, "bond_order": 0.93, "charge": -0.08, "angle_from_the_leaving_atom": 157}, {"atoms": "Ge2–H10", "group": "H", "length_ang": 1.524, "bond_order": 0.92, "charge": -0.09, "angle_from_the_leaving_atom": 72}]}, {"point": "saddle 3", "what": "Between the two ends of its descents, H18 moves from O6 to Sn3.", "unstable_mode_per_cm": "1289i", "that_mode_mostly_changes": ["O6–H18", "Sn3–H18"], "free_energy_at_25_C_kJ_per_mol": {"ωB97M-V": 114.6, "PBE0-D3(BJ)": 112.3, "r²SCAN-D4": 100.8, "LC-ωPBE-D3(BJ)": 124.5, "ωB97M-V in C-PCM": 119.6}, "energy_without_thermal_terms_by_ωB97M-V_kJ_per_mol": 74.8, "centre": "Ge2", "centre's_charge": 1.24, "centre's_neighbours": [{"atoms": "Ge2–Sn3", "group": "SnH₃, which leaves", "length_ang": 4.651, "bond_order": 0, "charge": 0.12}, {"atoms": "Ge2–O1", "group": "OH", "length_ang": 1.779, "bond_order": 0.83, "charge": -0.89, "hydrogen_bonds_accepted": 0, "angle_from_the_leaving_atom": 109}, {"atoms": "Ge2–F4", "group": "F", "length_ang": 1.819, "bond_order": 0.55, "charge": -0.58, "hydrogen_bonds_accepted": 1, "angle_from_the_leaving_atom": 71}, {"atoms": "Ge2–H9", "group": "H", "length_ang": 1.526, "bond_order": 0.91, "charge": -0.1, "angle_from_the_leaving_atom": 35}, {"atoms": "Ge2–H10", "group": "H", "length_ang": 1.523, "bond_order": 0.93, "charge": -0.07, "angle_from_the_leaving_atom": 142}], "other_changing_bonds": [{"atoms": "Sn3–H18", "length_ang": 1.998, "bond_order": 0.56}, {"atoms": "O6–H18", "length_ang": 1.25, "bond_order": 0.37}], "other_imaginary_modes_counted_as_real_per_cm": ["9i"]}, {"point": "the products' complex", "molecules": "GeH₃OF + SnH₄ + 3 H₂O", "free_energy_at_25_C_kJ_per_mol": {"ωB97M-V": 10.7, "PBE0-D3(BJ)": 25.1, "r²SCAN-D4": 16.9, "LC-ωPBE-D3(BJ)": 12.9, "ωB97M-V in C-PCM": 16.5}, "energy_without_thermal_terms_by_ωB97M-V_kJ_per_mol": -30.5, "centre": "Ge2", "centre's_charge": 1.25, "centre's_neighbours": [{"atoms": "Ge2–Sn3", "group": "SnH₄, which leaves", "length_ang": 4.211, "bond_order": 0, "charge": 0.63}, {"atoms": "Ge2–O1", "group": "OH", "length_ang": 1.785, "bond_order": 0.8, "charge": -0.86, "hydrogen_bonds_accepted": 1}, {"atoms": "Ge2–F4", "group": "F", "length_ang": 1.801, "bond_order": 0.59, "charge": -0.61, "hydrogen_bonds_accepted": 0}, {"atoms": "Ge2–H9", "group": "H", "length_ang": 1.524, "bond_order": 0.92, "charge": -0.09}, {"atoms": "Ge2–H10", "group": "H", "length_ang": 1.526, "bond_order": 0.91, "charge": -0.1}]}], "barrier": {"at_25_C_kJ_per_mol": {"ωB97M-V": 114.6, "PBE0-D3(BJ)": 112.3, "r²SCAN-D4": 100.8, "LC-ωPBE-D3(BJ)": 125.3, "ωB97M-V in C-PCM": 119.6}, "range_over_the_methods_kJ_per_mol": 24.5, "that_range_as_percent_of_ωB97M-V's_barrier": 21, "by_ωB97M-V_it_runs": "from the separate reactants to saddle 3", "its_parts_by_ωB97M-V_kJ_per_mol": {"energy_in_a_vacuum": 75.9, "the_continuum": -1.0, "zero_point_energy": -6.0, "thermal_enthalpy": 1.1, "minus_T_times_entropy": 44.7}, "the_same_rise_by_the_structures'_B3LYP-D4_kJ_per_mol": 117.1}, "rates": [{"celsius": 25, "barrier_by_ωB97M-V_kJ_per_mol": 114.6, "log10_of_the_rate_per_second_with_1_mol_per_L_of_etchant": {"ωB97M-V": -7.3, "PBE0-D3(BJ)": -6.9, "r²SCAN-D4": -4.9, "LC-ωPBE-D3(BJ)": -9.2, "ωB97M-V in C-PCM": -8.2}, "log10_of_the_dilute_rate_constant_from_the_separate_reactants_by_ωB97M-V_L_per_mol_s": -7.3}, {"celsius": 80, "barrier_by_ωB97M-V_kJ_per_mol": 123.6, "log10_of_the_rate_per_second_with_1_mol_per_L_of_etchant": {"ωB97M-V": -5.4, "PBE0-D3(BJ)": -5.1, "r²SCAN-D4": -3.4, "LC-ωPBE-D3(BJ)": -7.2, "ωB97M-V in C-PCM": -6.2}}], "another_path": {"mechanism": "associative: the centre takes a new group, and the bond breaks afterwards", "points": ["the reactants' complex", "saddle 1", "intermediate 1", "saddle 2", "intermediate 2", {"point": "held point 1", "what": "No lower saddle was found for this part, in which Ge2–O6 forms. In its place this is the structure relaxed with Ge2–O6 held apart, from which DFT falls to the bonded side when it's let go.", "force_left_on_that_bond_eV_per_ang": 0.07, "free_energy_at_25_C_kJ_per_mol": {"ωB97M-V": 116.1, "PBE0-D3(BJ)": 111.2, "r²SCAN-D4": 101.9, "LC-ωPBE-D3(BJ)": 134.9, "ωB97M-V in C-PCM": 127.5}, "energy_without_thermal_terms_by_ωB97M-V_kJ_per_mol": 65.3, "centre": "Ge2", "centre's_charge": 1.25, "centre's_neighbours": [{"atoms": "Ge2–Sn3", "group": "SnH₃, which leaves", "length_ang": 5.049, "bond_order": 0, "charge": -0.05}, {"atoms": "Ge2–O1", "group": "OH", "length_ang": 1.804, "bond_order": 0.74, "charge": -0.81, "hydrogen_bonds_accepted": 1, "angle_from_the_leaving_atom": 43}, {"atoms": "Ge2–F4", "group": "F", "length_ang": 1.794, "bond_order": 0.6, "charge": -0.6, "hydrogen_bonds_accepted": 0, "angle_from_the_leaving_atom": 126}, {"atoms": "Ge2–O6", "group": "OH₂", "length_ang": 3.458, "bond_order": 0, "charge": -0.83, "hydrogen_bonds_accepted": 0, "angle_from_the_leaving_atom": 57}, {"atoms": "Ge2–H9", "group": "H", "length_ang": 1.523, "bond_order": 0.92, "charge": -0.09, "angle_from_the_leaving_atom": 71}, {"atoms": "Ge2–H10", "group": "H", "length_ang": 1.522, "bond_order": 0.93, "charge": -0.08, "angle_from_the_leaving_atom": 122}]}, {"point": "intermediate 3", "what": "an intermediate with the bond broken and a new group on the centre", "molecules": "GeH₅O₂F + SnH₃⁻ + H₃O⁺ + H₂O", "free_energy_at_25_C_kJ_per_mol": {"ωB97M-V": 113.3, "PBE0-D3(BJ)": 109.9, "r²SCAN-D4": 97.9, "LC-ωPBE-D3(BJ)": 134.5, "ωB97M-V in C-PCM": 121.5}, "energy_without_thermal_terms_by_ωB97M-V_kJ_per_mol": 53.7, "centre": "Ge2", "centre's_charge": 1.22, "centre's_neighbours": [{"atoms": "Ge2–Sn3", "group": "SnH₃, which leaves", "length_ang": 5.027, "bond_order": 0, "charge": -0.05}, {"atoms": "Ge2–O1", "group": "OH", "length_ang": 1.822, "bond_order": 0.7, "charge": -0.8, "hydrogen_bonds_accepted": 1, "angle_from_the_leaving_atom": 45}, {"atoms": "Ge2–F4", "group": "F", "length_ang": 1.841, "bond_order": 0.52, "charge": -0.65, "hydrogen_bonds_accepted": 0, "angle_from_the_leaving_atom": 129}, {"atoms": "Ge2–O6", "group": "OH₂", "length_ang": 2.377, "bond_order": 0.21, "charge": -0.74, "hydrogen_bonds_accepted": 0, "angle_from_the_leaving_atom": 54}, {"atoms": "Ge2–H9", "group": "H", "length_ang": 1.52, "bond_order": 0.92, "charge": -0.1, "angle_from_the_leaving_atom": 78}, {"atoms": "Ge2–H10", "group": "H", "length_ang": 1.519, "bond_order": 0.92, "charge": -0.1, "angle_from_the_leaving_atom": 124}]}, {"point": "saddle 4", "what": "Between the two ends of its descents, H16 moves from O5 to Sn3.", "unstable_mode_per_cm": "1310i", "that_mode_mostly_changes": ["O5–H16", "Sn3–H16"], "free_energy_at_25_C_kJ_per_mol": {"ωB97M-V": 117.1, "PBE0-D3(BJ)": 118.7, "r²SCAN-D4": 103.9, "LC-ωPBE-D3(BJ)": 128.9, "ωB97M-V in C-PCM": 118.3}, "energy_without_thermal_terms_by_ωB97M-V_kJ_per_mol": 70.7, "centre": "Ge2", "centre's_charge": 1.21, "centre's_neighbours": [{"atoms": "Ge2–Sn3", "group": "SnH₄, which leaves", "length_ang": 4.307, "bond_order": 0, "charge": 0.15}, {"atoms": "Ge2–O1", "group": "OH", "length_ang": 1.816, "bond_order": 0.72, "charge": -0.84, "hydrogen_bonds_accepted": 1, "angle_from_the_leaving_atom": 76}, {"atoms": "Ge2–F4", "group": "F", "length_ang": 1.854, "bond_order": 0.5, "charge": -0.61, "hydrogen_bonds_accepted": 1, "angle_from_the_leaving_atom": 113}, {"atoms": "Ge2–O7", "group": "OH₂", "length_ang": 2.36, "bond_order": 0.22, "charge": -0.72, "hydrogen_bonds_accepted": 0, "angle_from_the_leaving_atom": 65}, {"atoms": "Ge2–H9", "group": "H", "length_ang": 1.521, "bond_order": 0.9, "charge": -0.1, "angle_from_the_leaving_atom": 41}, {"atoms": "Ge2–H10", "group": "H", "length_ang": 1.522, "bond_order": 0.92, "charge": -0.09, "angle_from_the_leaving_atom": 145}], "other_changing_bonds": [{"atoms": "Sn3–H16", "length_ang": 1.973, "bond_order": 0.59}, {"atoms": "O5–H16", "length_ang": 1.28, "bond_order": 0.35}]}, "the products' complex"], "barrier_at_25_C_kJ_per_mol": {"ωB97M-V": 117.1, "PBE0-D3(BJ)": 118.7, "r²SCAN-D4": 103.9, "LC-ωPBE-D3(BJ)": 134.9, "ωB97M-V in C-PCM": 127.5}}, "net_reaction": {"about": "That bond's reaction with the neutral reagent, between separate molecules in the continuum with no explicit water, each at 1 mol/L but for water, which is pure. Against eight measured equilibria, ωB97M-V's net reactions are 28 kJ/mol (109%) too favourable for the four in which HF replaces a borate's OH, and 6 (47%) off on average for the rest. Against the NBS tables (Wagman et al., J. Phys. Chem. Ref. Data 11, Suppl. 2, 1982), ωB97M-V in SMD hydrates a lone HF 14 kJ/mol (43%) too weakly, and a water 4 kJ/mol (16%) too strongly, which by itself makes the side with HF too high.", "smiles": "F + [OH][GeH2][SnH3] >> [OH][GeH2][F] + [SnH4]", "free_energy_at_25_C_kJ_per_mol": {"ωB97M-V": -39.6, "PBE0-D3(BJ)": -25.4, "r²SCAN-D4": -38.5, "LC-ωPBE-D3(BJ)": -37.2, "CCSD(T)": -29.2, "ωB97M-V in C-PCM": -38.1}, "energy_without_thermal_terms_by_ωB97M-V_kJ_per_mol": -30.4}, "other_saddles_or_held_points": {"about": "These are the structures' own B3LYP-D4 energies, with no thermal terms, above the reactants' complex. None is on the paths above.", "list": [{"between": ["the reactants' complex", "intermediate 2"], "is_a_saddle": true, "energy_kJ_per_mol": 101.3, "changing_bonds_ang": ["Ge–Sn 3.87", "O–H 1.03", "O–H 1.55"]}]}, "starts_in_the_search": 9007, "series": ["MH₂(OH)–M′H₃, in which what changes is the elements M and M′", "GeH₂(OH)–SnH₃ with each etchant"], "structures_ang": {"the separate cluster": ["O -2.188 -0.369 0.430", "Ge -0.466 -1.012 0.365", "Sn 1.177 0.925 -0.275", "H -2.415 0.097 -0.390", "H -0.464 -2.180 -0.650", "H -0.284 -1.564 1.792", "H 0.650 1.684 -1.721", "H 2.761 0.315 -0.523", "H 1.230 2.103 0.971"], "the reactants' complex": ["O 0.259 0.791 1.778", "Ge 0.632 -1.020 1.979", "Sn 0.409 -2.258 -0.319", "F 1.779 2.121 0.535", "O -1.517 0.846 -1.916", "O -2.129 1.261 0.705", "O 1.195 1.290 -1.986", "H 1.103 1.521 1.101", "H 2.060 -0.973 2.550", "H -0.369 -1.486 3.055", "H -1.159 -2.042 -0.975", "H 1.575 -1.673 -1.432", "H 0.680 -3.935 -0.074", "H 1.450 1.618 -1.095", "H -1.603 -0.115 -2.023", "H -1.961 1.104 -0.262", "H -2.781 0.592 0.962", "H -0.658 0.952 1.405", "H -0.540 1.009 -1.956", "H 1.574 0.397 -2.030"], "saddle 1": ["O -2.365 -0.383 -0.646", "Ge -0.603 -1.212 -0.959", "Sn 0.076 -1.548 1.540", "F 1.449 -1.811 -1.339", "O -1.572 1.890 0.222", "O 2.468 0.493 -0.812", "O 0.837 1.930 0.553", "H -2.883 -0.863 0.018", "H -0.206 -0.003 -1.816", "H -1.069 -2.453 -1.743", "H -1.111 -0.907 2.613", "H 0.234 -3.225 1.898", "H 1.576 -0.808 1.929", "H 2.678 0.918 -1.658", "H -1.817 2.560 -0.436", "H -1.951 0.990 -0.115", "H 2.119 -0.421 -1.048", "H 1.429 1.323 -0.035", "H -0.286 1.868 0.357", "H 0.998 1.663 1.475"], "intermediate 1": ["O -2.566 -0.489 -0.545", "Ge -0.308 -1.297 -1.049", "Sn 0.069 -1.479 1.531", "F 1.452 -1.773 -1.599", "O -1.763 1.949 0.324", "O 2.824 0.466 -0.855", "O 0.980 1.934 0.608", "H -2.989 -0.962 0.189", "H -0.320 0.056 -1.771", "H -1.051 -2.422 -1.785", "H -0.910 -0.361 2.381", "H -0.337 -3.066 2.048", "H 1.718 -1.191 1.897", "H 3.094 0.944 -1.654", "H -1.959 2.652 -0.315", "H -2.359 0.417 -0.192", "H 2.426 -0.371 -1.183", "H 1.602 1.390 0.067", "H -0.775 1.919 0.377", "H 1.171 1.685 1.525"], "saddle 2": ["O 1.247 -0.977 -0.439", "Ge 0.898 -2.284 0.794", "Sn -2.055 -0.204 1.218", "F 2.352 -3.309 0.493", "O 0.109 2.878 0.297", "O 2.078 1.163 0.302", "O -0.570 -0.474 -2.215", "H 1.658 0.078 -0.079", "H -0.267 -3.137 0.326", "H 1.126 -1.740 2.192", "H -1.875 1.588 1.431", "H -2.534 0.038 -0.519", "H -3.776 -0.120 1.734", "H -0.176 3.121 -0.598", "H 1.326 1.843 0.270", "H -0.668 2.419 0.693", "H 2.769 1.476 -0.304", "H -0.812 -1.229 -2.776", "H 0.537 -0.834 -1.155", "H -1.367 -0.297 -1.664"], "intermediate 2": ["O 0.002 1.403 -1.206", "Ge 0.721 0.489 -2.567", "Sn 2.078 0.809 2.361", "F 0.238 -1.224 -2.236", "O -2.404 0.665 -0.231", "O -1.397 -0.810 1.565", "O 0.310 -2.223 0.337", "H 0.595 1.425 -0.410", "H -0.045 0.854 -3.830", "H 2.244 0.475 -2.502", "H 1.597 1.541 0.772", "H 0.317 0.548 2.777", "H 2.170 -0.830 1.583", "H -0.759 -0.227 2.082", "H -2.876 1.438 0.118", "H -1.573 1.018 -0.645", "H -1.857 -0.192 0.863", "H -0.762 -1.447 1.035", "H 0.306 -1.935 -0.600", "H 1.096 -1.776 0.731"], "saddle 3": ["O -1.019 -0.474 -2.636", "Ge -1.030 1.200 -2.032", "Sn 0.882 1.330 2.205", "F 0.711 1.709 -2.172", "O -1.321 -1.799 1.478", "O 2.049 -0.024 -0.503", "O 0.260 -1.961 -0.708", "H -0.316 -1.952 0.104", "H -1.304 1.294 -0.533", "H -1.768 2.068 -3.042", "H 0.189 2.945 2.145", "H 1.747 1.476 3.729", "H -0.547 0.490 2.832", "H 1.429 -0.813 -0.597", "H -1.073 -0.984 1.959", "H -0.602 -1.090 -1.985", "H 0.534 -2.881 -0.842", "H 1.672 0.511 0.562", "H 1.755 0.617 -1.190", "H -2.248 -1.661 1.226"], "the products' complex": ["O 1.071 0.235 -1.519", "Ge -0.153 1.245 -2.337", "Sn -1.941 0.743 1.443", "F 0.230 1.035 -4.084", "O 1.008 -1.780 1.762", "O 1.925 0.718 1.046", "O 0.305 -2.257 -0.847", "H 1.627 0.649 0.106", "H 0.164 2.706 -2.043", "H -1.565 0.687 -2.191", "H -2.123 -0.657 0.479", "H -1.150 0.335 2.906", "H -3.483 1.401 1.795", "H 0.771 -0.703 -1.360", "H 0.211 -1.653 2.299", "H -1.014 1.909 0.598", "H 1.347 -0.864 1.599", "H 1.347 1.391 1.436", "H 0.539 -2.187 0.113", "H 0.883 -2.951 -1.200"], "held point 1": ["O -1.652 0.501 -0.507", "Ge -1.750 -0.983 -1.527", "Sn 1.380 2.937 -0.956", "F -3.437 -0.901 -2.130", "O -0.369 0.695 1.667", "O 1.595 -1.355 -0.733", "O 0.910 -1.521 2.049", "H -0.947 0.529 0.823", "H -0.877 -0.863 -2.769", "H -1.713 -2.187 -0.598", "H 1.130 2.444 0.790", "H -0.354 2.542 -1.349", "H 1.859 1.242 -1.364", "H 1.391 -1.424 0.220", "H 0.299 1.393 1.358", "H 0.146 -0.163 1.862", "H 1.638 -0.392 -0.906", "H -1.197 1.264 -0.953", "H 0.330 -2.257 2.306", "H 1.616 -1.500 2.716"], "intermediate 3": ["O -1.558 0.474 -0.545", "Ge -1.448 -1.100 -1.457", "Sn 1.546 2.895 -0.860", "F -3.222 -1.143 -1.945", "O -0.442 0.747 1.683", "O 0.850 -1.139 -0.849", "O 0.887 -1.478 1.956", "H -0.970 0.572 0.790", "H -0.830 -0.975 -2.840", "H -1.454 -2.298 -0.522", "H 1.106 2.504 0.875", "H -0.130 2.452 -1.411", "H 2.079 1.179 -1.108", "H 0.938 -1.330 0.110", "H 0.227 1.458 1.417", "H 0.086 -0.098 1.872", "H 1.277 -0.258 -0.965", "H -1.048 1.201 -0.987", "H 0.385 -2.218 2.336", "H 1.723 -1.447 2.450"], "saddle 4": ["O 1.184 1.122 -1.081", "Ge 1.327 1.072 0.729", "Sn -1.110 -2.360 -0.184", "F 0.354 2.639 0.920", "O -1.366 0.518 -1.664", "O -2.260 2.264 0.166", "O 2.507 -0.921 0.277", "H 1.805 0.502 -1.497", "H 0.346 0.144 1.428", "H 2.668 1.539 1.276", "H -1.612 -2.531 1.489", "H -1.718 -3.886 -0.809", "H 0.581 -2.843 0.024", "H -2.740 1.852 0.902", "H -0.399 0.763 -1.584", "H -1.359 -0.635 -1.107", "H -1.373 2.476 0.529", "H -1.813 1.127 -1.005", "H 3.104 -1.172 1.002", "H 1.877 -1.668 0.190"]}, "run_times": ["search by a learned potential (OrbMol-v2) plus a model of solvation, 2 runs (11 to 20 atoms): 238 to 1,115 s each on 16 vCPUs (AMD EPYC).", "convergence of saddles, with the descents to their ends, by B3LYP-D4 in C-PCM water, in PySCF, 7 runs (20 atoms): 312 to 867 s each on 8 vCPUs (AMD EPYC, Intel Xeon).", "relaxation of the lowest candidates by B3LYP-D4 in C-PCM water, in PySCF, 5 runs (20 atoms): 262 to 307 s each on 8 vCPUs (AMD EPYC).", "vibrations by B3LYP-D4 in C-PCM water, in PySCF, 10 runs (20 atoms): 328 to 498 s each on 16 vCPUs (AMD EPYC, Intel Xeon).", "def2-TZVPD single points in PySCF, in four functionals in SMD water, and in ωB97M-V also in C-PCM and a vacuum, 17 runs (2 to 20 atoms): 11 to 426 s each on 4 vCPUs (AMD EPYC, Intel Xeon).", "search by a learned potential (OrbMol-v2) plus a model of solvation, 4 runs (2 to 9 atoms): 11 to 30 s each on 4 vCPUs (AMD EPYC).", "relaxation of the lowest candidates by B3LYP-D4 in C-PCM water, in PySCF, 5 runs (2 to 11 atoms): 12 to 117 s each on 4 vCPUs (AMD EPYC).", "vibrations by B3LYP-D4 in C-PCM water, in PySCF, 5 runs (2 to 11 atoms): 7 to 118 s each on 4 vCPUs (AMD EPYC)."]}